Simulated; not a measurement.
{"formula": "MgBi2", "space_group": "C2/m", "property": "orbital make-up of the electronic states", "method": {"name": "r²SCAN+rVV10, with Löwdin's projections of the states", "program": "our DFT code", "known_error": "In our tests on 61 crystals, our DFT code and VASP agreed within 0.05 eV on a centre and 1 point on a share nine times in ten, but another choice of orbitals often changes a share by 10 to 60% of itself, and typically moves a centre by 0.1 eV, or by 0.3 for an early metal's d and 0.7 for a metal's p."}, "notes": ["Our DFT code projects the states on free atoms' orbitals, made orthogonal by Löwdin's method, and our own script averages over energy, so counts and shares are approximate.", "A shell's centre is the mean energy of the middle 80% of its filled states, over all its element's atoms, and its marks are the means around their 10% and 90% points. Its count includes its share of the bonds, so a formally empty shell has one too.", "Energies are from the Fermi level, and states are counted down to −17 eV. A shell may have gaps between its marks, so its centre is a mean and needn't be a level. Weight in a distant band can pull a mark far out, and the centre too.", "Densities of states are of both spins, and are converged to about 5%, except beside narrow peaks and in dips. Those at the Fermi level are averaged over about 0.1 eV, so beside a steep edge they take in its tail.", "The rest of the states lies in shells that aren't named, such as most elements' outer s, or in no orbital, as between the atoms. Most metals' empty p shells aren't projected on, so their neighbours' counts and shares take in part of that weight.", "These states are calculated without spin–orbit coupling, which would split Bi 6p."], "caution": "The crystal's structure or ground state is in some doubt; see the notes after the results.", "values": {"filled_shells": {"Bi 6s": {"electrons_per_atom": 1.9, "centre_eV": -10.9, "lower_mark_eV": -12.6, "upper_mark_eV": -6.6}, "Bi 6p": {"electrons_per_atom": 3.5, "centre_eV": -2.63, "lower_mark_eV": -5.8, "upper_mark_eV": -0.6}}, "states_at_the_fermi_level_per_eV_per_atom": 0.4, "mean_states_per_eV_per_atom_in_ranges_from_the_fermi_level": {"−1.5 to 0 eV": 0.5, "−0.3 to 0 eV": 0.38, "0 to 0.3 eV": 0.43, "0 to 1.5 eV": 0.44}, "shares_at_the_fermi_level_percent": {"Bi 6p": 86, "Bi 6s": 3, "the rest": 10}, "states_at_the_fermi_level_per_eV_per_atom_of_its_element": {"Bi 6s": 0.019, "Bi 6p": 0.52}}, "structure": {"cell": {"a": 13.756, "b": 3.518, "c": 7.697, "beta": 108.8}, "sites": [["Mg", "4i", 0.2102, 0, 0.1531], ["Bi", "4i", 0.1572, 0, 0.5212], ["Bi", "4i", 0.4382, 0, 0.1408]], "relaxed_in": "r²SCAN+rVV10", "starting_structure": "a calculated one from the Materials Project"}, "ground_state": {"method": "r²SCAN+rVV10", "program": "our DFT code", "energy_above_hull_meV_per_atom": 147, "magnetic_order": "none"}, "notes_on_the_results": {"notes": ["Within 1.5 eV of the Fermi level the density of states, per eV and atom and averaged over about 0.1 eV, is highest (0.68) at −0.85 eV. Within 1.5 eV of the Fermi level it is lowest (0.36) at −0.25 eV.", "The remaining notes are on the crystal's structure and ground state.", "Another structure of this formula, one from the Materials Project in space group C2/m too but with its atoms arranged differently, lies 36 meV per atom below the crystal."]}, "run_times": {"this_property": ["Our DFT code, r²SCAN+rVV10 single point with density of states (6 atoms, 605 k-points, 3,249-point k-mesh for the density of states): 34 s on 16 vCPUs (AMD EPYC)."]}}